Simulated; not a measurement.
{"material": "amorphous Si₄₀Ge₂₈Se₁₉Te₁₃", "family": "selector and phase-change alloys", "design": {"base": "Si", "second": "Se", "second_percent": 19, "third": "Te", "third_percent": 13, "fourth": "Ge", "fourth_percent": 28}, "nominal_atomic_percent": {"Ge": 28.0, "Se": 19.0, "Si": 40.0, "Te": 13.0}, "method": "One cell of this glass, which learned potentials quenched from the melt and DFT then relaxed. One cell's values scatter about the glass's. The melts were cooled under a load, which was chosen to bring six trial glasses near their measured densities. So fast a quench leaves more disorder than a real glass has, and the composition may really crystallise or unmix. The cells were relaxed in r²SCAN+rVV10 at one k-point, without spin, first by VASP and then more tightly by our DFT code, which moved this cell's atoms by up to 0.23 Å. The density, the neighbours, the spectrum and HSE06's levels are our DFT code's, of the cells as it left them. The moduli, the formation energy and any dielectric constant are VASP's, of the cells as VASP had left them. A cell counts as relaxed if no force is over 0.15 eV/Å. A learned potential proposes how the ions follow a strain or a field, and directions in which it slides are pinned. That can leave one cell's modulus a fifth too high. The moduli are Voigt's averages, an upper bound. Neighbours are counted within 0.4 Å of the sum of their covalent radii but not across four-membered rings, and their means are over the atoms. The mean bond length averages each kind of bond's median. The formation energy is from the elements' crystals and molecules, whose runs had their own cutoff and k-meshes, with no correction. The electrons' responses are plain r²SCAN's. The spectrum is our DFT code's, of independent electrons on a 2×2×2 mesh, with the empty bands raised by HSE06's shift. Tauc's line is fitted where α is 100,000 to 400,000 per cm. The index is at 1550 nm, from that spectrum alone. The index leaves out the defects' absorption, below the Tauc gap or under 0.25 eV in r²SCAN. From that cut up to the foot of the range of Tauc's fit, or to 0.2 eV above the cut if that is higher, ε₂ is capped by a curve of Tauc's form, (1 − cut/E)², which is scaled to meet the spectrum there, so that ε₂ falls to zero with no step. That shape is a choice. The cut, and the share of ε₂ that the cap keeps, are the whole glass's. A nearly gapless cell's index can be a fifth from the others'. In plain r²SCAN this cell's gap is 0.34 eV at Γ, but 0.20 eV on the spectrum's mesh, so a gap at Γ overstates its band gap.", "check_against_measurements": {"summary": "Against measurements on chalcogenide films and glasses, this method's mean error, and its root-mean-square error in a change, were: density 3% low and 4% (32 cases, and 1 with no value); Young's modulus 14% low and 20% (32 cases); index 7% high and 11% (18 cases); dielectric constant κ 4% high and 24% (8 cases, and 2 with no value); Tauc gap 22% low and 29% (27 cases). Over amorphous materials of all sorts, they were 1% high and 2% for 50 bond lengths, and 1% high and 13% for 53 coordination numbers. Between like materials the Tauc gap did no better than predicting no change. There were too few cases to judge dielectric constant κ. No formation energy or thermal conductivity was compared. The check didn't have the cap on the spectrum, or our DFT code's relaxation, spectra and levels, so the errors with those are untested.", "properties": {"density": {"bar": "met", "least_change_taken_as_resolved": "10%"}, "Young's modulus": {"bar": "missed, with an error in a change of 20%, against a bar of 13% and 44% for predicting no change", "least_change_taken_as_resolved": "22%"}, "refractive index": {"bar": "missed, with an error in a change of 11%, against a bar of 3.5% and 22% for predicting no change", "least_change_taken_as_resolved": "13%"}, "mean bond length": {"bar": "missed, with an error in a change of 2.7% among films, against a bar of 2% and 22% for predicting no change", "least_change_taken_as_resolved": "4%"}, "mean coordination number": {"bar": "missed, with an error in a change of 13% (15% among films), against a bar of 10% and 69% for predicting no change", "least_change_taken_as_resolved": "17%"}}, "failed": {"Tauc gap, between like materials": "an error in a change of 29%, against a bar of 9% and 24% for predicting no change"}}, "atoms_in_the_cell": {"Ge": 28, "Se": 19, "Si": 40, "Te": 13}, "density_g_per_cm3": 4.141, "youngs_modulus_gpa": null, "mean_coordination": 3.42, "mean_bond_length_angstrom": 2.451, "formation_energy_ev_per_atom": 0.042, "refractive_index": 3.7, "tauc_gap_ev": 0.804, "bulk_modulus_gpa": null, "shear_modulus_gpa": null, "hse06_gap_between_levels_at_gamma_ev": 0.513, "failures": ["It gave no response to a field. As VASP had left it, its ε∞ was very uneven or far too large, as a level in the gap can make it, and is left out."], "structure_from_the_learned_potential": {"cubic_cell_side_angstrom": 13.593, "positions_angstrom": {"Ge": [[3.899, 12.577, 4.821], [13.212, 4.148, 12.192], [11.122, 3.26, 11.188], [9.565, 1.097, 7.95], [2.454, 13.505, 0.937], [0.232, 7.821, 2.817], [12.539, 9.124, 1.174], [4.287, 1.508, 5.271], [0.899, 8.403, 5.235], [13.012, 5.957, 8.11], [11.753, 12.819, 10.878], [9.457, 10.194, 9.541], [11.967, 7.347, 13.14], [13.26, 9.955, 6.768], [4.008, 6.357, 1.761], [6.382, 12.475, 0.705], [0.096, 2.241, 8.676], [7.109, 2.498, 2.458], [8.166, 0.347, 1.774], [8.873, 7.84, 10.444], [0.418, 5.752, 10.445], [11.508, 11.565, 5.786], [4.324, 6.07, 8.83], [3.601, 4.104, 11.97], [2.994, 8.186, 11.378], [10.401, 0.983, 11.943], [6.647, 8.926, 13.402], [9.088, 4.517, 12.128]], "Se": [[11.05, 6.346, 4.151], [5.944, 0.919, 12.768], [6.876, 4.367, 0.992], [0.854, 2.669, 5.12], [2.572, 10.171, 1.714], [3.21, 8.952, 5.208], [10.463, 10.033, 1.947], [7.892, 5.178, 5.37], [4.458, 4.925, 5.43], [3.146, 8.446, 8.827], [13.227, 2.196, 1.907], [9.185, 13.17, 3.851], [9.615, 7.05, 12.667], [6.403, 8.482, 7.336], [6.633, 1.622, 6.143], [11.407, 10.706, 12.017], [7.229, 12.158, 7.115], [10.102, 2.558, 4.792], [4.967, 1.47, 2.596]], "Si": [[5.539, 10.989, 10.149], [0.459, 13.058, 11.197], [1.602, 2.891, 12.426], [0.49, 12.688, 13.493], [7.777, 11.563, 10.678], [3.808, 12.402, 10.85], [3.508, 3.201, 2.104], [4.306, 12.994, 13.131], [1.107, 9.546, 11.665], [2.805, 5.906, 10.674], [7.805, 11.729, 4.932], [3.448, 0.933, 9.796], [0.936, 6.224, 6.243], [0.897, 4.837, 4.363], [1.712, 11.347, 10.265], [5.044, 9.31, 11.728], [10.287, 0.053, 0.589], [13.133, 7.888, 11.082], [7.83, 11.02, 12.983], [8.076, 10.029, 7.544], [3.382, 10.867, 6.494], [3.132, 4.981, 3.59], [2.864, 5.217, 7.105], [11.3, 2.687, 8.843], [10.007, 11.352, 0.14], [12.553, 0.048, 1.412], [10.938, 4.766, 7.779], [4.649, 4.437, 0.497], [1.456, 11.185, 7.886], [1.85, 3.08, 7.212], [2.309, 12.162, 2.899], [4.837, 9.958, 8.125], [7.81, 2.982, 4.742], [10.151, 4.725, 5.514], [12.868, 5.652, 2.895], [1.753, 2.133, 1.019], [3.151, 1.121, 7.481], [12.297, 5.17, 0.611], [0.747, 10.419, 0.25], [1.338, 1.501, 10.605]], "Te": [[5.792, 11.119, 3.629], [0.816, 13.579, 7.133], [8.822, 5.753, 8.813], [10.133, 3.94, 0.961], [6.424, 7.117, 11.404], [13.362, 12.222, 3.43], [8.246, 0.594, 10.375], [1.748, 6.983, 0.66], [6.01, 7.975, 2.109], [10.975, 12.439, 8.368], [4.977, 2.958, 10.045], [9.362, 9.675, 5.351], [12.06, 8.405, 8.661]]}}, "structure_relaxed_by_dft": {"cubic_cell_side_angstrom": 13.631, "positions_angstrom": {"Ge": [[3.876, 12.624, 4.838], [13.243, 4.115, 12.242], [11.152, 3.276, 11.222], [9.526, 1.165, 8.066], [2.459, 13.505, 0.943], [0.354, 7.841, 2.785], [12.58, 9.099, 1.188], [4.245, 1.563, 5.294], [0.972, 8.494, 5.187], [12.988, 6.03, 8.186], [11.739, 12.839, 10.924], [9.401, 10.298, 9.613], [11.99, 7.313, 13.252], [13.252, 9.85, 6.785], [4.016, 6.401, 1.741], [6.43, 12.579, 0.713], [0.124, 2.282, 8.766], [7.131, 2.572, 2.406], [8.207, 0.396, 1.78], [9.19, 7.676, 10.24], [0.406, 5.732, 10.489], [11.659, 11.609, 5.837], [4.339, 6.096, 8.84], [3.583, 4.141, 12.003], [3.021, 8.225, 11.311], [10.427, 0.998, 11.984], [6.591, 8.996, 13.385], [9.126, 4.491, 12.207]], "Se": [[11.124, 6.375, 4.143], [5.908, 0.967, 12.821], [6.862, 4.444, 0.904], [0.882, 2.701, 5.157], [2.572, 10.16, 1.71], [3.344, 8.925, 5.256], [10.528, 10.053, 1.972], [7.974, 5.202, 5.31], [4.425, 4.954, 5.442], [3.171, 8.497, 8.795], [13.251, 2.212, 1.898], [9.276, 13.143, 3.785], [9.686, 7.022, 12.67], [6.474, 8.558, 7.383], [6.644, 1.662, 6.075], [11.511, 10.719, 12.075], [7.219, 12.267, 7.082], [10.146, 2.516, 4.823], [4.974, 1.555, 2.606]], "Si": [[5.53, 11.061, 10.158], [0.428, 13.075, 11.195], [1.616, 2.886, 12.479], [0.495, 12.694, 13.504], [7.741, 11.71, 10.745], [3.768, 12.405, 10.883], [3.499, 3.246, 2.103], [4.331, 13.004, 13.166], [1.104, 9.543, 11.699], [2.796, 5.924, 10.678], [7.826, 11.82, 4.911], [3.462, 0.927, 9.842], [0.907, 6.325, 6.291], [0.876, 4.885, 4.435], [1.658, 11.34, 10.24], [5.107, 9.25, 11.593], [10.315, 0.016, 0.572], [13.166, 7.842, 11.223], [7.832, 11.067, 13.044], [8.104, 10.169, 7.578], [3.376, 10.883, 6.491], [3.099, 5.042, 3.593], [2.834, 5.268, 7.139], [11.378, 2.68, 8.885], [10.048, 11.335, 0.137], [12.598, 0.058, 1.38], [10.99, 4.722, 7.782], [4.635, 4.467, 0.483], [1.386, 11.166, 7.84], [1.854, 3.107, 7.288], [2.291, 12.154, 2.907], [4.871, 10.021, 8.128], [7.862, 3.0, 4.696], [10.228, 4.715, 5.504], [12.952, 5.696, 2.901], [1.758, 2.112, 1.041], [3.145, 1.116, 7.522], [12.335, 5.139, 0.636], [0.742, 10.413, 0.243], [1.361, 1.483, 10.667]], "Te": [[5.801, 11.221, 3.595], [0.783, 13.626, 7.219], [8.813, 5.317, 8.936], [10.15, 3.956, 1.036], [6.585, 7.138, 11.404], [13.386, 12.307, 3.463], [8.218, 0.74, 10.483], [1.73, 6.899, 0.625], [6.005, 8.065, 2.07], [10.864, 12.418, 8.453], [4.993, 2.964, 10.102], [9.405, 9.802, 5.388], [11.958, 8.389, 8.994]]}}, "structure_as_vasp_had_left_it": {"cubic_cell_side_angstrom": 13.625, "positions_angstrom": {"Ge": [[3.875, 12.621, 4.839], [13.224, 4.119, 12.241], [11.129, 3.282, 11.222], [9.543, 1.172, 8.028], [2.452, 13.495, 0.942], [0.339, 7.823, 2.784], [12.553, 9.096, 1.197], [4.254, 1.566, 5.303], [1.004, 8.444, 5.167], [13.012, 6.092, 8.174], [11.723, 12.833, 10.902], [9.471, 10.283, 9.572], [11.977, 7.281, 13.282], [13.271, 9.875, 6.685], [4.028, 6.405, 1.754], [6.429, 12.574, 0.695], [0.118, 2.311, 8.771], [7.138, 2.567, 2.424], [8.201, 0.392, 1.773], [9.173, 7.72, 10.383], [0.378, 5.755, 10.49], [11.614, 11.571, 5.758], [4.34, 6.087, 8.852], [3.577, 4.14, 12.001], [2.995, 8.216, 11.328], [10.409, 0.996, 11.964], [6.582, 9.02, 13.379], [9.095, 4.461, 12.24]], "Se": [[11.114, 6.368, 4.133], [5.898, 0.986, 12.815], [6.861, 4.453, 0.941], [0.905, 2.676, 5.154], [2.554, 10.153, 1.718], [3.36, 8.918, 5.237], [10.488, 10.051, 1.968], [7.967, 5.198, 5.345], [4.443, 4.931, 5.441], [3.16, 8.492, 8.796], [13.256, 2.208, 1.92], [9.261, 13.154, 3.795], [9.645, 6.978, 12.78], [6.456, 8.541, 7.371], [6.655, 1.653, 6.097], [11.502, 10.702, 12.059], [7.228, 12.229, 7.067], [10.159, 2.528, 4.859], [4.974, 1.554, 2.62]], "Si": [[5.528, 11.059, 10.145], [0.42, 13.066, 11.186], [1.605, 2.886, 12.479], [0.484, 12.688, 13.493], [7.758, 11.679, 10.706], [3.759, 12.393, 10.873], [3.501, 3.244, 2.105], [4.328, 13.008, 13.151], [1.061, 9.518, 11.702], [2.774, 5.922, 10.679], [7.816, 11.793, 4.89], [3.449, 0.925, 9.842], [0.934, 6.289, 6.289], [0.889, 4.861, 4.438], [1.64, 11.317, 10.242], [5.085, 9.264, 11.591], [10.309, 0.023, 0.563], [13.08, 7.849, 11.214], [7.84, 11.075, 13.013], [8.115, 10.126, 7.557], [3.376, 10.876, 6.487], [3.108, 5.033, 3.598], [2.854, 5.238, 7.142], [11.364, 2.723, 8.875], [10.046, 11.336, 0.127], [12.584, 0.066, 1.371], [11.005, 4.789, 7.797], [4.637, 4.467, 0.49], [1.393, 11.15, 7.831], [1.863, 3.089, 7.288], [2.282, 12.147, 2.914], [4.863, 10.007, 8.126], [7.869, 2.994, 4.721], [10.226, 4.734, 5.529], [12.949, 5.668, 2.916], [1.76, 2.115, 1.043], [3.134, 1.091, 7.525], [12.319, 5.103, 0.664], [0.725, 10.408, 0.245], [1.351, 1.483, 10.669]], "Te": [[5.791, 11.217, 3.565], [0.775, 13.604, 7.219], [8.841, 5.468, 8.933], [10.145, 3.882, 1.056], [6.581, 7.161, 11.369], [13.366, 12.318, 3.466], [8.206, 0.703, 10.451], [1.748, 6.911, 0.627], [6.052, 8.046, 2.065], [10.919, 12.443, 8.397], [4.985, 2.964, 10.09], [9.364, 9.745, 5.336], [12.076, 8.524, 8.861]]}}, "notes_on_the_results": {"why_null": "Values of youngs_modulus_gpa, bulk_modulus_gpa and shear_modulus_gpa that aren't known to be sound are left out."}, "run_times": ["melt and quench on a learned NEP in LAMMPS, and an anneal on PET-MAD-S 1.6, 6 runs (100 atoms): 1,422 to 1,486 s each on 4 vCPUs (AMD EPYC).", "r²SCAN+rVV10 relaxation in our DFT code, 6 runs (100 atoms): 55 to 181 s each on 8 vCPUs (AMD EPYC, Intel Xeon).", "r²SCAN optical spectrum and HSE06 levels in our DFT code, 6 runs (100 atoms): 79 to 277 s each on 16 vCPUs (AMD EPYC, Intel Xeon)."]}